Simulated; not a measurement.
{"material": "amorphous Hf₈₄Nb₁₆ oxide", "nominal_atomic_percent": {"Hf": 27.27, "Nb": 5.19, "O": 67.53}, "how_its_cells_were_made": "The learned potential PET-MAD-S 1.6 cooled 6 melts of about 101 atoms (starting temperature 4000 to 4400 K) at 88 to 96 K/ps, with its pressure corrected to DFT's, to 45% of their starting temperature, and then to 300 K in a few ps. VASP, in r²SCAN+rVV10 without spin, then relaxed each glass's atoms and volume at 0 K. Springs kept the hot anions from pairing. So fast a quench leaves more disorder than a real glass has, and the composition may really crystallise or unmix.", "cell": "Number 6 of 6. One cell's values scatter about the glass's.", "atoms_in_the_cell": {"Hf": 27, "Nb": 6, "O": 69}, "structure": {"method": "A learned potential's quench, last relaxed in r²SCAN+rVV10 by our DFT code.", "cubic_cell_side_angstrom": 10.868, "positions_angstrom": {"Hf": [[0.79, 0.33, 5.91], [7.32, 3.62, 5.27], [0.44, 8.51, 3.87], [10.47, 10.45, 0.97], [6.91, 6.24, 8.09], [9.87, 5.41, 10.67], [8.81, 0.36, 3.93], [4.16, 7.73, 5.37], [9.79, 5.59, 3.47], [7.0, 6.78, 4.79], [1.83, 5.57, 4.9], [5.61, 9.7, 2.79], [0.44, 1.02, 9.01], [3.59, 9.49, 0.05], [2.54, 0.28, 2.98], [5.86, 6.51, 0.38], [9.14, 9.04, 6.87], [6.8, 9.44, 10.12], [8.38, 3.41, 9.06], [3.63, 6.48, 8.3], [8.47, 8.16, 1.92], [4.47, 4.72, 2.83], [5.08, 2.91, 8.25], [1.49, 3.97, 8.42], [8.19, 0.86, 7.59], [7.56, 3.48, 2.09], [2.47, 7.19, 2.02]], "Nb": [[10.54, 3.33, 5.71], [4.81, 1.68, 0.91], [4.28, 2.26, 5.0], [0.94, 8.02, 9.33], [3.66, 10.46, 7.68], [0.12, 2.68, 1.65]], "O": [[10.53, 7.29, 10.44], [10.47, 1.55, 4.83], [2.59, 1.33, 4.95], [5.05, 8.28, 10.55], [9.85, 9.45, 2.71], [4.03, 1.39, 7.12], [8.44, 3.76, 0.17], [1.8, 10.79, 7.68], [6.6, 4.21, 8.37], [5.23, 5.96, 9.42], [2.19, 8.01, 0.19], [9.71, 1.11, 2.15], [5.8, 2.63, 6.24], [9.56, 3.75, 2.51], [1.49, 1.96, 2.61], [3.73, 8.96, 2.14], [4.67, 2.46, 10.15], [5.68, 3.28, 3.85], [10.15, 10.86, 7.42], [8.88, 6.21, 1.46], [4.76, 10.41, 9.2], [0.15, 6.71, 4.88], [3.21, 0.47, 0.94], [6.84, 1.79, 8.69], [1.24, 9.86, 2.0], [3.43, 3.85, 4.96], [1.95, 2.28, 9.26], [0.59, 2.22, 7.12], [6.61, 1.91, 1.38], [7.88, 7.53, 6.59], [1.68, 10.02, 4.5], [0.5, 4.28, 0.73], [8.03, 10.74, 5.81], [9.25, 4.68, 5.34], [4.59, 0.55, 3.46], [8.68, 2.75, 6.74], [6.76, 5.34, 6.17], [5.85, 8.51, 4.47], [6.51, 7.93, 1.81], [2.54, 5.33, 2.99], [4.02, 9.62, 6.12], [10.47, 4.02, 9.14], [0.49, 4.14, 4.13], [8.6, 9.58, 0.38], [10.73, 8.21, 7.81], [7.79, 9.84, 8.37], [7.26, 7.52, 9.88], [0.97, 4.56, 6.53], [7.61, 5.05, 3.66], [2.48, 7.62, 4.1], [3.56, 4.36, 8.1], [4.1, 6.22, 1.31], [2.88, 6.48, 6.39], [6.13, 4.79, 1.49], [7.5, 10.12, 2.97], [0.23, 1.42, 0.19], [0.41, 7.01, 2.39], [5.18, 7.26, 7.14], [5.6, 10.47, 0.8], [3.95, 2.91, 1.98], [0.55, 9.96, 9.97], [10.23, 9.63, 5.24], [8.6, 5.53, 9.01], [1.69, 6.13, 8.99], [5.01, 6.17, 4.24], [8.7, 7.4, 3.84], [9.34, 1.59, 9.13], [7.96, 2.18, 3.91], [2.89, 8.56, 8.68]]}}, "density": {"method": "The volume that VASP's r²SCAN+rVV10 gave after the learned potential's quench.", "known_error": "It was 4% from the measured density (root mean square) in 45 oxide glasses and dense films.", "g_per_cm3": 8.38}, "thermal_conductivity": {"method": "Calculated by the harmonic theory of Allen and Feldman, in r²SCAN+rVV10 without spin, by our plane-wave PAW DFT code. That relaxed the cell's atoms again at its volume, to 0.003 eV/Å, and found its force constants by perturbation theory, at 500 eV and Γ. They were interpolated to 4×4×4 wavevectors, with the long-ranged forces of the Born charges. A mode's diffusivity sums its couplings to the others by the heat flux, and we gave that sum's delta function a Gaussian's standard deviation of 1.1 meV, which is four spacings of the lower half of the modes. The modes have Bose–Einstein statistics, and the structure is frozen at every temperature. Anharmonicity, the long free paths of sound waves, any electrons' heat and a film's interfaces are left out.", "known_error": "It usually reads low, and it failed its check on films. For about 55 bulk oxide glasses at room temperature, it gave a median 0.8 of the measured value, and 0.65 to 1.1 for eight in ten. About a quarter of those were measured as diffusivities, which we multiplied by our own heat capacities. For 19 oxide and nitride films the median was 0.8 too, but that range was 0.5 to 1.6, and it predicted the changes between one laboratory's films no better than assuming none. In–Zn and In–Ga–Zn oxides read 0.45 to 0.75, and no oxide of Hf or Zr could be checked. Other temperatures are nearly unchecked, and the cold values can be much lower still, as Si₃N₄'s was at 100 K.", "at_300_k_w_per_m_k": 0.822, "along_x_y_and_z_at_300_k_w_per_m_k": [0.833, 0.834, 0.8], "by_temperature_w_per_m_k": {"100 K": 0.394, "150 K": 0.548, "200 K": 0.668, "250 K": 0.757, "300 K": 0.822, "400 K": 0.905, "500 K": 0.952, "600 K": 0.98}}, "dielectric_response": {"method": "Perturbation theory in r²SCAN+rVV10 by our DFT code, on a shifted 2×2×2 mesh, with the ions' part from the harmonic modes at Γ. One soft mode can dominate that part in a cell.", "known_error": "These weren't themselves checked against measurements. In 356 oxide cells both constants were a median 2% above those of a method in VASP, whose static constant erred by about 25% against measured oxides. That one was 1.6 to 1.8 times too high for five of nine films with much La or Zr, and only 0.4 to 0.6 of the four highest measured constants, those of Nb₂O₅, SrTa₂O₆, LaLuO₃ and a bismuth borate.", "electronic_dielectric_constant": 4.51, "static_dielectric_constant": 22.6, "mean_born_charges_e": {"Hf": 5.15, "Nb": 5.73, "O": -2.51}}, "run_times": ["r²SCAN+rVV10 relaxation, perturbation theory with a field and Allen–Feldman sums in our DFT code (102 atoms): 910 s on 16 vCPUs (AMD EPYC)."]}